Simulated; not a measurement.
{"formula": "EuZnGeS4", "space_group": "Fddd", "property": "relaxed structure and ground state", "method": {"name": "r²SCAN", "program": "dft", "in_general": "The crystal is relaxed with density functional theory in a plane-wave PAW code, using r²SCAN, a meta-GGA functional, with spin. DFT starts from a learned potential's guess (PET-MAD or PET-OMat) where that lies near the starting structure, and from the starting structure too where the guess goes far. A few collinear magnetic orders are tried wherever a moment survives, and the relaxation keeps the starting symmetry unless such an order lowers it. All this is at 0 K, for perfectly ordered crystals, without zero-point energy, spin–orbit coupling, a Hubbard U or long-range dispersion forces.", "caveats": ["r²SCAN can make the volume of a compound of divalent Eu 5% too small. It also binds trivalent Eu too weakly, by about 0.6 eV for each Eu atom beyond its usual error, in our test against measurement.", "The ground state's runs didn't search the filling of the open d or f shell, so a state of lower energy, perhaps with a gap, may have been missed.", "Its measured Zn–S and Ge–S bonds are about equally long, so Zn and Ge are probably mixed in the real crystal. Here they are ordered."]}, "notes": ["r²SCAN can make the volume of a compound of divalent Eu 5% too small. It also binds trivalent Eu too weakly, by about 0.6 eV for each Eu atom beyond its usual error, in our test against measurement."], "caution": "Some of these results are doubtful; see the notes after them.", "structure": {"origin_choice": 2, "cell": {"a": 12.191, "b": 20.428, "c": 20.531}, "sites": [["Eu", "8a", 0.125, 0.125, 0.125], ["Eu", "8b", 0.125, 0.125, 0.625], ["Eu", "16g", 0.125, 0.125, 0.3695], ["Zn", "32h", 0.0873, 0.2958, 0.2467], ["Ge", "32h", 0.1304, 0.2598, 0.7526], ["S", "32h", 0.0086, -0.0012, 0.9115], ["S", "32h", 0.0053, 0.2505, 0.6684], ["S", "32h", 0.0094, 0.344, 0.4998], ["S", "32h", 0.0176, 0.0795, 0.751]], "relaxed_in": "r²SCAN", "starting_structure": "a measured one from the Crystallography Open Database", "before_relaxation": {"space_group": "Fddd", "origin_choice": 2, "cell": {"a": 12.234, "b": 20.398, "c": 20.682}, "sites": [["Eu", "8a", 0.125, 0.125, 0.125], ["Eu", "8b", 0.125, 0.125, 0.625], ["Eu", "16g", 0.125, 0.125, 0.3732], ["Zn", "32h", 0.0862, 0.3041, 0.2498], ["Ge", "32h", 0.1241, 0.2625, 0.7505], ["S", "32h", 0.0007, 0, 0.9167], ["S", "32h", 0.0013, 0.2503, 0.667], ["S", "32h", 0.0044, 0.345, 0.4991], ["S", "32h", 0.0149, 0.0794, 0.7512]]}}, "values": {"volume_Å3_per_atom": 22.83, "density_g_per_cm3": 4.35, "formation_energy_eV_per_atom": -1.122, "cohesive_energy_eV_per_atom": 3.89, "band_gap_eV": 0.0, "magnetic_order": "ferrimagnetic", "net_spin_moment_μB_per_formula_unit": 3.52, "largest_atomic_spin_moment_μB": 6.83}, "measured": ["Measured at 296 K: a = 12.234 Å, b = 20.398 Å and c = 20.682 Å (Chi et al., RSC Advances, 2017; COD 7227463). The relaxed volume is 0.9% smaller. In the measured cell, the relaxed fractional coordinates put every atom within 0.19 Å of its measured place."], "notes_on_the_results": {"notes": ["Relaxed EuZnGeS₄: space group Fddd, 56 atoms in the primitive cell, 22.83 Å³ per atom, 4.35 g/cm³", "Neighbours: Eu1 has 8 S (4 at 3.10 and 4 at 3.11 Å). Eu2 and Eu3 have 8 S at 3.01 to 3.16 Å. Zn has 4 S (2 at 2.30, 1 at 2.31 and 1 at 2.44 Å) [ZnS₄, with angles of 96 to 128°]. Ge has 4 S at 2.18 to 2.33 Å [GeS₄ tetrahedron, angles 93 to 122°]. S1 has 2 Zn at 2.30 and 2.31 Å (76° apart) and 2 Eu at 3.01 and 3.10 Å. S2 has 2 Ge at 2.31 and 2.33 Å (87° apart) and 2 Eu at 3.08 and 3.16 Å. S3 and S4 have 1 Ge at 2.18 to 2.21 Å, 1 Zn at 2.30 to 2.44 Å (Ge–S–Zn 107 to 119°) and 2 Eu at 3.02 to 3.11 Å. The shortest Zn–Zn distance is 2.84 Å, Ge–Ge 3.21 Å, Zn–Ge 3.62 Å, Eu–Ge 3.80 Å and Eu–Zn 3.87 Å.", "DFT ends in this structure both from the starting structure and from a learned potential's guess.", "Formation energy: −1.122 eV per atom, from distorted bcc Eu (space group Cmme, antiferromagnetic in r²SCAN), hcp Zn (space group P6_3/mmc), Ge (space group Fd-3m) and orthorhombic S₈ (space group Fddd).", "Magnetism: undecided, since the lowest states are too close to rank with confidence. One has a net moment of 1.8 μB per formula unit, and the results here are for another, which is ferrimagnetic, with a net moment of 3.52 μB per formula unit (μ₀M = 0.257 T). Spins are opposed in all of the Eu1–Eu3 pairs at 5.02 Å and in none of the Eu2–Eu3 pairs at 5.25 Å. The pairs that S bridges at over 140° are Eu–S–Eu at 5.95 Å (145 to 153°), half opposed. The moments within atomic spheres, whose radii are about 0.4 of each atom's shortest bond and so grow with it, are Eu1 −6.77, Eu2 6.83, Eu3 6.79 μB.", "This is the lowest state found from 46 collinear starts. On the structure relaxed from parallel spins, rougher runs with fewer k-points give the states these energies in meV per Eu, by the share of pairs that are opposed: this order (all of Eu1–Eu3 at 5.02 Å, none of Eu2–Eu3 at 5.25 Å, all of Eu1–Eu3 at 5.95 Å and none of Eu2–Eu3 at 5.95 Å), −1.2; 3/4 of Eu1–Eu3 at 5.02 Å, 1/4 of Eu2–Eu3 at 5.25 Å, 3/4 of Eu1–Eu3 at 5.95 Å and 1/4 of Eu2–Eu3 at 5.95 Å, −1.2; all of Eu1–Eu3 at 5.02 Å, none of Eu2–Eu3 at 5.25 Å, half of Eu1–Eu3 at 5.95 Å and half of Eu2–Eu3 at 5.95 Å, −1.1; all of Eu1–Eu3 at 5.02 Å, all of Eu2–Eu3 at 5.25 Å, all of Eu1–Eu3 at 5.95 Å and all of Eu2–Eu3 at 5.95 Å, −1.0; parallel, 0. With the full k-points, and relaxed only where that promised a gain, this state lies 1.3 meV per Eu below parallel spins. Relaxing this order promised next to no gain, so its structure is the one to which the parallel start relaxed. The list leaves out further states, from −1.1 up.", "Band gap (r²SCAN): none, or under 0.05 eV, as the valence and conduction bands touch or nearly do. The density of states at the Fermi level, averaged over about 0.1 eV, is 0.43 per eV per atom. Its spin polarisation is 19%, in favour of the majority spin. But r²SCAN puts europium's filled 4f states too high, which often closes a gap, and makes what is said of the two spins unreliable. The electrons here nearly fill whole bands, so the real crystal may well be a semiconductor."], "on_the_method": {"caveats": ["The density of states at the Fermi level, averaged over about 0.1 eV, is 0.43 per eV per atom. Its spin polarisation is 19%, in favour of the majority spin. But r²SCAN puts europium's filled 4f states too high, which often closes a gap, and makes what is said of the two spins unreliable."]}}, "run_times": {"this_calculation": ["The learned potential PET-OMat, first guess at the structure, which DFT may not use (56 atoms): 8 s on 4 vCPUs (Intel Xeon).", "r²SCAN single point, 47 runs (spin-polarised): from 26 s (56 atoms, 3×3×3 k-mesh, light settings) to 22 min (112 atoms, 36 k-points) on 16 vCPUs, summing to 1.9 h.", "r²SCAN relaxation, 2 runs (56 atoms, spin-polarised): 2.2 min (32 k-points, 6 steps) and 3.7 min (16 k-points, 5 steps) on 16 vCPUs.", "r²SCAN single point, with its SCF unconverged, 4 runs (56 atoms, 3×3×3 k-mesh, spin-polarised, light settings): 9.5 to 28 min each on 16 vCPUs, summing to 63 min.", "r²SCAN single point, 5 runs (56 atoms, 3×3×3 k-mesh, spin-polarised, light settings): 17 min to 2.3 h each on 32 vCPUs (AMD EPYC), summing to 3.9 h.", "r²SCAN single point (56 atoms, 3×3×3 k-mesh, spin-polarised, light settings): 25 min on 16 vCPUs (AMD EPYC).", "r²SCAN single point with band energies (56 atoms, 72 k-points, bands at 46 k-points, spin-polarised): 3.5 min on 16 vCPUs (AMD EPYC).", "Together these used 179 vCPU-hours."]}}